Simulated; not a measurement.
{"formula": "In2AlN3", "space_group": "Cmc2_1", "property": "point defect", "of": {"defect": "interstitial N"}, "method": {"name": "r²SCAN supercell at one k-point, searched from several starting structures in PBEsol, relaxed in VASP, given its energies by single points in our DFT code, corrected for its size, and set against HSE06's band edges", "program": "VASP 6.6.1 for the supercells' structures, with our DFT code for their energies, our DFT code for the band edges and the permittivity, and pydefect 0.10.1 for the correction", "known_error": "This sort of defect wasn't checked systematically, but donors' levels deeper than 0.1 eV were 0.4 eV from measured ones on average, and anion vacancies' 0.6 eV; formation energies were 0.5 eV off for Schottky and Frenkel pairs, nearly all in halides, and a like calculation of neutral oxygen vacancies was 0.8 eV off. All those tests but the oxygen vacancies' had VASP's energies for the supercells, and not our DFT code's. The cells weren't relaxed again in our DFT code, which would usually change the energies only slightly. A capture's relaxation and emission peak are more sensitive to that."}, "notes": ["Charges from +3 to −3 were calculated, in a supercell of 72 atoms whose images lie 10.2 Å apart. There, at one mean-value k-point, away from Γ, VASP relaxed 24 defect structures with PBEsol, and then, with r²SCAN, the best at each charge that the defect held. A relaxation stops, often at its first step in the second functional, once it is predicted to gain under 4 meV more in the first or 8 meV in the second, and that gain is counted. One that runs out of steps may have up to 50 meV left. The size correction (after Kumagai and Oba) uses a static permittivity of 10.5 to 12.1 by axis.", "By these energies the crystal can't form from N₂ at 1000 K and 1 bar (−1.03 eV for N), so, of the growths that its competing phases allow, the one that needs the least of that gas is taken, whether or not it is the best. These energies put the crystal 12 meV per atom above its competing phases of other formulas, which is within the functional's error, so it is taken as level with them, which narrows the chemical potentials' range or fixes them. From its element at 0 K, whatever else that would form, it costs 0.20 eV less.", "The remaining notes are on the crystal's structure and ground state.", "The gap in r²SCAN is typically 20 to 30% too narrow, by our tests."], "caution": "Some of these results are doubtful; see the notes after them.", "structure": {"cell": {"a": 10.206, "b": 5.874, "c": 5.442}, "sites": [["In", "8b", 0.1619, 0.1736, 0], ["Al", "4a", 0, 0.341, 0.4976], ["N", "4a", 0, 0.3681, 0.1487], ["N", "8b", 0.1512, 0.1817, 0.601]], "relaxed_in": "r²SCAN", "starting_structure": "a calculated one from the Alexandria database"}, "values": {"host_band_gap_eV": 2.06, "stable_charges": [2, 1, 0], "transition_levels": [{"charges": "+2/+1", "above_valence_band_eV": 0.63, "below_conduction_band_eV": 1.43}, {"charges": "+1/0", "above_valence_band_eV": 1.97, "below_conduction_band_eV": 0.09}], "formation_energy_with_fermi_level_at_valence_band_top_eV": {"+3": 1.73, "+2": 1.5, "+1": 2.13, "0": 4.1, "-1": 6.51}, "formation_energy_with_fermi_level_in_mid_gap_eV": 3.16, "growth_for_these_energies": {"chemical_potentials_from_elements_at_0_K_eV": {"N": -0.2}, "in_equilibrium_with": ["the phases into which the crystal would decompose, in its place", "elemental In", "solid InN from the Materials Project"]}, "unpaired_electrons": {"+2": 1, "+1": 2, "0": 1}, "capture_of_a_carrier": {"charge_before": 2, "captures": "electron", "zero_phonon_line_eV": 1.43, "relaxation_energy_eV": 0.57, "mean_phonon_energy_meV": 129, "huang_rhys_factor": 4.4, "classical_barrier_to_nonradiative_capture_eV": 0.32, "emission_peak_if_radiative_eV": 0.86, "emission_width_at_300_K_eV": 0.64}}, "ground_state": {"method": "r²SCAN", "program": "our DFT code", "energy_above_hull_meV_per_atom": 12, "magnetic_order": "none"}, "notes_on_the_results": {"notes": ["Aligned by the mean electrostatic potential, HSE06's valence-band top lies 0.55 eV below r²SCAN's, and its conduction-band bottom 0.13 eV above r²SCAN's, whose gap is 1.38 eV with the supercell's settings. Unless it is said below, a deep level stays put while those edges move, so its depth changes by that edge's shift.", "The formation energies and levels are from single points in our DFT code with r²SCAN, at the same k-point, on the structures that VASP relaxed: the perfect cell's and the defect's at charges of +3, +2, +1, 0, −1, −2 and −3. The elements' energies are our DFT code's too, as the chemical potentials are. The structures, the spins, the orbitals that decide which states count and the relaxation that follows a capture are VASP's. So are r²SCAN's own gap and band edges above.", "No negative state was found to be stable in the gap (though the crossing (0/−1) lies only 0.35 eV inside the conduction band).", "At a charge of 0, with one unpaired electron and 55% of the atoms' spin on one N, it has 1 N at 1.40 Å. At a charge of +1, with two unpaired electrons and 78% of the atoms' spin on two N, it has 1 N at 1.29 Å, and one N atom has moved 0.8 Å away from it. At a charge of +2, with one unpaired electron and 84% of the atoms' spin on two N, it has 1 N at 1.22 Å.", "At a charge of +3 it or the atoms near it can rearrange, but the best such structure that was found misses being stable by 0.23 eV where it comes nearest: it has 2 N at 1.37 Å.", "At a charge of +2 the defect can capture an electron from the conduction-band bottom, which frees 1.43 eV. The atoms then move, by 1.6 amu^½ Å in mass-weighted distance, and give 0.57 eV to phonons, so the emission peaks at 0.86 eV. Of that relaxation, 0.14 eV is the correction for the cell's size, mostly for the ions' polarisation beyond it. The motion and its forces are only those within the cell. By the forces that set off that motion, the phonons' mean energy is 129 meV, and so the Huang–Rhys factor is 4.4. That makes the band 0.64 eV wide at half its height in the cold, and 0.64 eV at 300 K. The two states' parabolas cross 0.32 eV up, which is the classical barrier to capture without light. Any error in HSE06's gap passes into these energies. Stiff modes rule the phonons' mean energy, so the Huang–Rhys factor is a lower bound. In our tests in GaN, this method's emission peaks were 0.15 to 0.9 eV too low.", "With the Fermi level at the valence-band top, the formation energy is 11.18 eV at a charge of −2 and 14.39 eV at −3. By these runs those charges are never stable, and in a larger cell the defect may not keep them.", "The size correction reaches 1.8 eV, so the energy at a charge of +3 is less sure. Each charge's spin was chosen at a k-point that splits degenerate levels, and in PBEsol unless another came close there, so a higher one may be the true one. Only its likeliest places were calculated, so a lower one may have been missed. Only the nearest neighbours are listed, so longer bonds may be left out."]}, "run_times": {"this_property": ["Our DFT code, r²SCAN single point, 9 runs: from 8 s (12 atoms, 72 k-points) to 2.2 min (73 atoms, 1 k-point, spin-polarised, charged cell) on 4 vCPUs (Intel Xeon), summing to 11 min.", "Our DFT code, HSE06 single point with band energies (12 atoms, 90 k-points, bands at 1 k-point): 50 s on 16 vCPUs (AMD EPYC).", "Our DFT code, r²SCAN single point with band energies (12 atoms, 150 k-points, bands at 4 k-points): 12 s on 4 vCPUs (AMD EPYC).", "Our DFT code, r²SCAN DFPT Γ-point phonons, permittivity and Born charges with their ground state (12 atoms, 144 k-points, 576-point k-mesh for the density and further k-points of its own for the field's response): 8.1 min on 4 vCPUs (Intel Xeon 6975P-C).", "pydefect, finite-size charge corrections, 30 runs: 2 to 4 s each on 4 vCPUs, summing to 80 s.", "Its runs, timed or not, include those on the perfect crystal, and any on an element, but not those behind its hull of competing phases."]}}